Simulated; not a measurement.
{"formula": "Hf4Fe3Ru", "space_group": "P4/mmm", "property": "electric field gradients and quadrupole couplings", "method": {"name": "r²SCAN", "program": "dft", "known_error": "In our tests on 74 crystals, none a known magnet or with a U, 83 quadrupole couplings lay typically 10% from the measured ones, but small ones can be far off, and in four salts with nearly degenerate d orbitals Fe's Mössbauer splittings were mostly 1.6 to 3 times too large."}, "notes": ["The gradients are for atoms at rest. Vzz is the tensor's principal value of largest size. A coupling is the size of eQVzz/h, for the isotope's tabulated quadrupole moment Q (Stone, IAEA, INDC(NDS)-0833, 2021). A site's number counts its element's sites in the structure's order.", "Spin–orbit coupling is left out, which can move the gradients at and beside Hf. In our tests it moved some heavy elements' by next to nothing, and Bi's in Bi₂Se₃ by over half.", "The gradients are those of the magnetic state, whose order, uneven filling of the orbitals or slight distortion can give a site a gradient or an asymmetry that the structure's symmetry forbids. Where it makes a site's atoms differ, the largest is given. An NQR line leaves out the hyperfine field of that order, which would split it.", "The remaining notes are on the crystal's structure and ground state.", "r²SCAN puts the magnetic metals Cr, Fe and Co too low in energy beside many of their compounds, so one that has been made can seem unstable, most of all where that element is among its competing phases.", "r²SCAN can give a metal moments that are too large, or that the real one lacks, and can choose the wrong order."], "caution": "Some of these results are doubtful; see the notes after them.", "structure": {"cell": {"a": 3.174, "c": 12.56}, "sites": [["Hf", "2g", 0, 0, 0.1232], ["Hf", "2g", 0, 0, 0.3697], ["Fe", "1c", 0.5, 0.5, 0], ["Fe", "2h", 0.5, 0.5, 0.2475], ["Ru", "1d", 0.5, 0.5, 0.5]], "relaxed_in": "r²SCAN", "starting_structure": "a calculated one from the Alexandria database"}, "values": {"sites": {"Hf1": {"Vzz_1e21_V_per_m2": 3.29, "asymmetry": 0.0, "Vzz_axis": "along c", "isotope": "177Hf", "quadrupole_coupling_size_MHz": 268, "highest_NQR_line_MHz": 57.5}, "Hf2": {"Vzz_1e21_V_per_m2": 0.83, "asymmetry": 0.0, "Vzz_axis": "along c", "isotope": "177Hf", "quadrupole_coupling_size_MHz": 67.7, "highest_NQR_line_MHz": 14.5}, "Fe1": {"Vzz_1e21_V_per_m2": -0.48, "asymmetry": 0.0}, "Fe2": {"Vzz_1e21_V_per_m2": -0.08, "asymmetry": 0.0}, "Ru": {"Vzz_1e21_V_per_m2": null}}}, "ground_state": {"method": "r²SCAN", "program": "dft", "energy_above_hull_meV_per_atom": 48, "magnetic_order": "antiferromagnetic"}, "notes_on_the_results": {"notes": ["In 10²¹ V/m², Vzz comes out as +0.57 (asymmetry 0.00) at Ru. That isn't given as a value, since it changes much with the k-points.", "At Hf2, a coarser mesh of k-points changes the gradient by 8%.", "At Fe1 and Fe2, a coarser mesh of k-points may change the gradient by up to a quarter, or by 0.04 × 10²¹ V/m² where it is small."]}, "run_times": {"this_property": ["r²SCAN single point with electric field gradients, 2 runs (16 atoms, spin-polarised): 53 s (338 k-points) and 82 s (784 k-points) on 16 vCPUs (AMD EPYC)."]}}